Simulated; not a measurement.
{"formula": "Zr4PtAl", "space_group": "I422", "property": "electric field gradients and quadrupole couplings", "method": {"name": "r²SCAN", "program": "dft", "known_error": "These runs use's own PAW data, which differ from the ground state's."}, "notes": ["The gradients are for atoms at rest. Vzz is the tensor's principal value of largest size. A coupling is the size of eQVzz/h, for the isotope's tabulated quadrupole moment Q (Stone, IAEA, INDC(NDS)-0833, 2021).", "Spin–orbit coupling is left out, which can move the gradients at and beside Pt. In our tests it moved some heavy elements' by next to nothing, and Bi's in Bi₂Se₃ by over half.", "We haven't compared a gradient at Pt with measurement, so the known error doesn't cover it."], "caution": "Some of these results are doubtful; see the notes after them.", "structure": {"cell": {"a": 6.795, "c": 5.322}, "sites": [["Zr", "8j", 0.1558, 0.6558, 0.25], ["Pt", "2a", 0, 0, 0], ["Al", "2b", 0, 0, 0.5]], "relaxed_in": "r²SCAN", "starting_structure": "a calculated one, made by putting other elements into a structure from the Materials Project or the Crystallography Open Database and relaxing it with the learned potential PET-OMat"}, "values": {"sites": {"Zr": {"Vzz_1e21_V_per_m2": -7.2, "asymmetry": 0.99, "isotope": "91Zr", "quadrupole_coupling_size_MHz": 30.7, "highest_NQR_line_MHz": 8.12}, "Pt": {"Vzz_1e21_V_per_m2": -4.38, "asymmetry": 0.0, "Vzz_axis": "along c (towards a neighbouring Al)"}, "Al": {"Vzz_1e21_V_per_m2": 1.7, "asymmetry": 0.0, "isotope": "27Al", "quadrupole_coupling_size_MHz": 6.01, "highest_NQR_line_MHz": 1.8}}}, "ground_state": {"method": "r²SCAN", "program": "dft", "energy_above_hull_meV_per_atom": 28, "magnetic_order": "none"}, "notes_on_the_results": {"notes": ["By Löwdin's projections in the DFT code, Pt's d orbitals hold 8.89 electrons, and dxy + dx²−y² − (dxz + dyz)/2 − dz² is +0.01, with z along the axis of Vzz. These counts move charge from anions to cations, so they compare only between sites with like neighbours, and to about 0.03 electron. A positive imbalance makes Vzz more positive, but uneven p orbitals, which aren't counted, often outweigh it.", "The gradient at Pt is what is left of large parts that cancel.", "At Zr and Al, a coarser mesh of k-points may change the gradient by up to a quarter, or by 0.04 × 10²¹ V/m² where it is small.", "Where the asymmetry is near 1, Vzz's sign and axis say little."]}, "run_times": {"this_property": ["r²SCAN single point with electric field gradients (6 atoms, 16×16×16 k-mesh): 3.7 min on 4 vCPUs (Intel Xeon).", "r²SCAN single point with electric field gradients on a coarser k-mesh as a check (6 atoms, 1,536 k-points): 39 s on 4 vCPUs (Intel Xeon).", "r²SCAN single point (6 atoms, 720 k-points): 18 s on 4 vCPUs (AMD EPYC).", "Together these used 19 vCPU-minutes."]}}